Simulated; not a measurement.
{"formula": "Rb2HgO2", "space_group": "I4/mmm", "property": "lattice thermal conductivity", "of": {"temperature_K": 600}, "method": {"name": "the phonons' Boltzmann equation with three-phonon, four-phonon and isotope scattering, and wave-like tunnelling between branches, on forces from r²SCAN", "program": "The DFT code, phono3py 4.13 and FourPhonon 1.3, with our own scripts for the force constants", "known_error": "In our tests near 300 K, some in PBEsol, crystals that were too anharmonic for this method or had imaginary modes came out at 0.3 to 4 times the measured value."}, "notes": ["Wavevectors q are in the reciprocal axes of the conventional cell.", "The values leave out spin–orbit coupling.", "The remaining notes are on the crystal's structure and ground state.", "The gap in r²SCAN is typically 20 to 30% too narrow, by our tests."], "caution": "Some of these results are doubtful; see the notes after them.", "structure": {"cell": {"a": 4.135, "c": 14.246}, "sites": [["Rb", "4e", 0, 0, 0.3328], ["Hg", "2a", 0, 0, 0], ["O", "4e", 0, 0, 0.1381]], "relaxed_in": "r²SCAN", "starting_structure": "a measured one from the Crystallography Open Database"}, "values": {"conductivity_W_per_m_K": null}, "ground_state": {"method": "r²SCAN", "program": "dft", "energy_above_hull_meV_per_atom": 0, "magnetic_order": "none"}, "notes_on_the_results": {"notes": ["The conductivity isn't settled, since in displacements as large as thermal motion's at 600 K the cubic forces are 33.5% of the harmonic ones, and we trust force constants of the lattice at rest only up to 30%. The fitted force constants give no imaginary phonon.", "Its phonons' widths are on average 14.4% of their frequencies, where we trust this perturbation theory only up to 8%. Without four-phonon scattering, whose calculated rates are unsure once they are so high, the mean width would be 9.4%. The solution itself came to 1.07 W/(m K), as a mean over directions. That and the figures below may be far off, and count as no values. In our tests, crystals that were too anharmonic mostly came out at 0.4 to 0.9 times their measured conductivities, but CuI at 4 times. The force constants were fitted to the forces in 102 randomly displaced supercells, with Born charges found by perturbation theory with r²SCAN.", "By direction, the solution came to 0.82 W/(m K) in the plane of a and b, and 1.56 along c.", "The heat capacity is 1.65 MJ/(m³ K). In displacements as large as classical thermal motion's, the cubic forces are 33% of the harmonic ones. The strongest bonds set that figure, which says little of a loosely held atom. Over all the modes, most of which carry little heat, the phonons' widths are on average 14.4% of their frequencies, and would be 9.4% without four-phonon scattering. Four-phonon collisions make 25% of the scattering of those that carry the heat.", "Half of the heat is carried by phonons below 38 cm⁻¹, and nine tenths below 85, in a spectrum that reaches 688 and whose widest gap runs from 281 to 603. Half is carried by free paths of over 6.3 nm, in modes that hold 3.2% of the heat capacity. Half is carried by phonons that are faster than 1.4 km/s, and half by those that live longer than 4.7 ps. These medians follow whichever modes still carry the heat, so more scattering can raise them.", "By frequency, in steps of 25 cm⁻¹ from zero, the shares of the heat are 32, 40, 16, 3, 2, 0, 0, 1 and 1%, with 5% above 225. By branch, counted from the lowest at each wavevector, the first 6 carry 35, 21, 25, 4, 3 and 1%, and the other 9 together 10%.", "These are the 8 modes with the largest shares of the heat on this mesh of 2,890 wavevectors, each with its number of equivalent wavevectors, its frequency, speed and lifetime, and their joint share: branch 3 at q = (1/17, 0, 1/5), ×8, 21 cm⁻¹, 3.6 km/s, 10 ps, 2.3%; branch 3 at q = (1/17, 0, 0), ×4, 12 cm⁻¹, 2.5 km/s, 36 ps, 2.2%; branch 1 at q = (1/17, 0, 0), ×4, 6 cm⁻¹, 1.2 km/s, 140 ps, 2.1%; branch 1 at q = (1/17, 1/17, 1/5), ×8, 10 cm⁻¹, 1.3 km/s, 63 ps, 1.5%; branch 2 at q = (1/17, 1/17, 0), ×4, 8 cm⁻¹, 1.2 km/s, 120 ps, 1.4%; branch 2 at q = (1/17, 0, 1/5), ×8, 11 cm⁻¹, 1.8 km/s, 23 ps, 1.2%; branch 3 at q = (1/17, 1/17, 1/5), ×8, 24 cm⁻¹, 3.0 km/s, 8.3 ps, 1.1%; branch 1 at q = (1/17, 1/17, 0), ×4, 8 cm⁻¹, 1.2 km/s, 86 ps, 1.0%. The modes nearest Γ also stand for the longer waves that the mesh misses, so their shares, and those of the lowest frequencies, depend on the mesh. The four-phonon rates are sampled at random, so the lifetime and share of a mode that is scattered mostly that way can be far off.", "It would be 58% higher without four-phonon scattering, the same with one isotope of each element, and the same by relaxation times, which treat every collision as resisting the flow. The rise without four-phonon scattering is more than those collisions' share suggests, partly since it rests on modes with little other scattering, which are sampled coarsely. Tunnelling between modes gives 16% of it, or 0.17 W/(m K), which is left out of the shares of the heat above. Our own correction for the longest sound waves, which phono3py's mesh samples poorly, gives 6% of the conductivity. In grains of 100 nm, whose walls scatter every phonon, it is 0.94 W/(m K), or 88% as much. That includes 0.17 W/(m K) of tunnelling, which was calculated again with the walls' scattering added to the modes' widths. Of the heat in those grains, tunnelling aside, half is carried below 41 cm⁻¹ and nine tenths below 97, and the lowest three branches carry 79%. With tunnelling, the conductivity within such a grain is 0.70 W/(m K) along a, 0.70 along b and 1.42 along c. Tunnelling isn't calculated again for the mean values without four-phonon scattering and with one isotope of each element, but is held at 0.17 W/(m K).", "By the fitted force constants, the lowest optical mode at Γ is 59 cm⁻¹, moving the atoms mostly perpendicular to c, with 81% of its kinetic energy on Rb and 19% on O; and the lowest mode of the waves that double the cell, at the zone-boundary point q = (0, 0, 1), is 32 cm⁻¹, moving the atoms mostly perpendicular to c, with 68% of its kinetic energy on Hg and 23% on Rb. Under 40 cm⁻¹ the fit can be off by tens of cm⁻¹, and can hide a weak instability. A mode can be low because its atoms are heavy, so these shares needn't show which atom is held most loosely.", "At 600 K its phonons are strongly damped. Heat then also shifts their frequencies, which is left out, and can change the value by a third or more.", "A separate calculation of its harmonic spectrum, by frozen waves, found no imaginary mode at its own wavevectors."]}, "run_times": {"this_property": ["Drawing of randomly displaced supercells: 1 s on 4 vCPUs (AMD EPYC).", "r²SCAN single point, 106 runs: from 8 s (20 atoms, 6 k-points) to 30 s (30 atoms, 12 k-points) on 4 vCPUs (AMD EPYC), summing to 28 min.", "r²SCAN DFPT permittivity and Born charges with their ground state (5 atoms, 147 k-points, further k-points of its own for the field's response): 15 s on 4 vCPUs (AMD EPYC).", "phono3py and FourPhonon, phonon Boltzmann transport with three-phonon scattering and randomly sampled four-phonon processes, after a fit of force constants to given forces (5 atoms, 2,890 three-phonon q-points): 2.6 min on 16 vCPUs (Intel Xeon).", "Together these used 2.5 vCPU-hours."]}}